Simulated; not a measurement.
{"formula": "Ca2Pd(PO4)2", "space_group": "C2/m", "property": "Seebeck coefficient against doping and temperature", "of": {"carriers": "electrons"}, "method": {"name": "Boltzmann equation at a constant relaxation time, on HSE06's bands with spin–orbit coupling, as our own script fitted them to its levels and r²SCAN's", "program": "The DFT code and BoltzTraP2 26.3.1", "known_error": "In our only tests with gaps over 1 eV in r²SCAN, on three oxides and TiCoSb, whose gaps reach 2.2 eV, it fell short of all 14 measured coefficients, typically by a third."}, "notes": ["BoltzTraP2 interpolated the bands from 238 k-points that symmetry leaves distinct, and misses further points near the edges by about 1 meV.", "Each mass is that of one parabolic band with as many electrons and the same conductivity or Seebeck coefficient.", "While one sign of carrier conducts, the coefficient depends on how the relaxation time changes with energy, and not on its length. The second set of values has scattering in proportion to the density of states, which in doped crystals missed measurements by more, nearly always falling short, and sometimes had the wrong sign.", "The highest power factor is sought among the dopings of 10¹⁷ to 10²¹ per cm³ that give the coefficient the carriers' own sign, and leave the Fermi level within 0.5 eV of the gap.", "Doping only moves the Fermi level in the static crystal's bands, which is crude at 10²¹ per cm³. Phonon drag and polarons are left out, and whether the crystal can be so doped or so heated isn't calculated.", "The remaining notes are on the crystal's structure and ground state.", "In our tests on compounds of Rh, Ir, Pd, Pt or Au with oxygen or a halogen, the gap in r²SCAN was typically 30 to 50% narrower than HSE06's, which may itself be too wide."], "caution": "Some of these results are doubtful; see the notes after them.", "structure": {"cell": {"a": 11.203, "b": 5.095, "c": 6.298, "beta": 107.99}, "sites": [["Ca", "4i", 0.3349, 0, 0.2786], ["Pd", "2a", 0, 0, 0], ["P", "4i", 0.3465, 0, 0.7756], ["O", "4i", 0.2147, 0, 0.6108], ["O", "4i", 0.4478, 0, 0.6629], ["O", "8j", 0.1425, 0.258, 0.0656]], "relaxed_in": "r²SCAN", "starting_structure": "a calculated one, made by putting other elements into a structure from the Materials Project or the Crystallography Open Database and relaxing it with the learned potential PET-OMat"}, "values": {"net_doping_per_cm3": [1e+18, 1e+19, 1e+20, 1e+21], "seebeck_coefficient_microvolt_per_K": {"300 K": [-736, -537, -338, -130], "600 K": [-766, -568, -369, -162], "900 K": [-782, -584, -385, -180]}, "seebeck_coefficient_with_scattering_by_density_of_states_microvolt_per_K": {"300 K": [-772, -574, -375, -167], "600 K": [-803, -605, -405, -197], "900 K": [-815, -617, -418, -210]}, "seebeck_coefficient_by_axis_microvolt_per_K": {"best conducting": {"300 K": [-736, -538, -338, -130], "600 K": [-767, -568, -369, -162], "900 K": [-783, -584, -385, -180]}, "second": {"300 K": [-704, -506, -310, -118], "600 K": [-757, -559, -360, -158], "900 K": [-781, -582, -384, -182]}, "third": {"300 K": [-686, -487, -285, -69], "600 K": [-711, -513, -313, -108], "900 K": [-731, -533, -334, -128]}}, "conductivity_over_relaxation_time_1e18_per_ohm_m_s": {"300 K": [0.012, 0.12, 1.2, 12], "600 K": [0.012, 0.12, 1.2, 12], "900 K": [0.012, 0.12, 1.2, 11]}, "conductivity_over_relaxation_time_by_axis_1e18_per_ohm_m_s": {"best conducting": {"300 K": [0.037, 0.37, 3.7, 36], "600 K": [0.036, 0.36, 3.6, 35], "900 K": [0.034, 0.34, 3.4, 34]}, "second": {"300 K": [0.00032, 0.0032, 0.031, 0.27], "600 K": [0.00027, 0.0027, 0.027, 0.25], "900 K": [0.00025, 0.0025, 0.025, 0.25]}, "third": {"300 K": [0.00026, 0.0026, 0.025, 0.17], "600 K": [0.00016, 0.0016, 0.016, 0.12], "900 K": [0.00012, 0.0012, 0.012, 0.098]}}, "fermi_level_above_the_conduction_band_bottom_eV": {"300 K": [-0.17, -0.11, -0.05, 0.03], "600 K": [-0.37, -0.25, -0.13, 0.01], "900 K": [-0.58, -0.4, -0.22, -0.02]}, "conductivity_mass_in_electron_masses": {"300 K": [2.3, 2.3, 2.3, 2.3], "600 K": [2.4, 2.4, 2.4, 2.4], "900 K": [2.4, 2.4, 2.4, 2.5]}, "seebeck_mass_in_electron_masses": {"300 K": [6.5, 6.5, 6.4, 5.0], "600 K": [4.1, 4.1, 4.1, 3.4], "900 K": [3.1, 3.1, 3.1, 2.7]}, "highest_power_factor_over_relaxation_time_1e10_W_per_m_K2_s": {"300 K": 23, "600 K": 32, "900 K": 37}, "doping_at_that_power_factor_per_cm3": {"300 K": 5e+20, "600 K": 8e+20, "900 K": 9e+20}, "seebeck_coefficient_at_that_power_factor_microvolt_per_K": {"300 K": -188, "600 K": -188, "900 K": -190}, "gap_of_these_bands_eV": 3.66}, "ground_state": {"method": "r²SCAN", "program": "dft", "energy_above_hull_meV_per_atom": 37, "magnetic_order": "none"}, "notes_on_the_results": {"notes": ["The bands are r²SCAN's, corrected by a fit to HSE06's own levels at 43 k-points. Near the edges the fit misses a point that is left out of it by about 2 meV, on average.", "The bands have a gap of 3.66 eV, against a gap of 1.98 eV in r²SCAN with spin–orbit coupling.", "Within 0.3 eV of their bottom, the conduction bands have minima at the zone-boundary point k = (0.5, 0.5, −0.5) (one valley). Here k is in the reciprocal axes of the conventional cell. Valleys with a barrier of under 15 meV between them count as one.", "The values without an axis are for grains of all orientations side by side. In so low a symmetry the axes are the conductivity's principal ones, which are found anew at each doping and temperature. It can conduct under 5% as well along the second and along the third as it does at best, so the coefficient there is of little use."]}, "run_times": {"this_property": ["r²SCAN+SOC single point with band energies, 4 runs (13 atoms, 50 k-points): from 13 s (bands at 12 k-points) to 33 s (bands at 95 k-points) on 16 vCPUs, summing to 76 s.", "Gaussian-process model of a hybrid's correction to the bands, 3 runs: 1 s each on 4 vCPUs (Intel Xeon), summing to 3 s.", "HSE06+SOC single point with band energies, 2 runs (13 atoms, 30 k-points, light settings): 36 s (bands at 13 k-points) and 42 s (bands at 18 k-points) on 16 vCPUs (AMD EPYC).", "BoltzTraP2, band interpolation and Boltzmann transport (13 atoms, 5 bands, 238 irreducible k-points): 4 s on 4 vCPUs (Intel Xeon).", "BoltzTraP2, band interpolation and search for valleys (13 atoms, 5 bands, 238 irreducible k-points): 2 s on 4 vCPUs (Intel Xeon).", "Together these used 42 vCPU-minutes."]}}